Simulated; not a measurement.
{"formula": "La2MgGa3Al4", "space_group": "P-4m2", "property": "electric field gradients and quadrupole couplings", "method": {"name": "r²SCAN", "program": "dft", "known_error": "In our tests on 74 crystals, 83 quadrupole couplings of various elements lay typically 10% from the measured ones, and within 25% four times in five, though small ones can be far off."}, "notes": ["The gradients are for atoms at rest. Vzz is the tensor's principal value of largest size. A coupling is the size of eQVzz/h, for the isotope's tabulated quadrupole moment Q (Stone, IAEA, INDC(NDS)-0833, 2021). A site's number counts its element's sites in the structure's order."], "caution": "Some of these results are doubtful; see the notes after them.", "structure": {"cell": {"a": 4.339, "c": 11.213}, "sites": [["La", "2g", 0, 0.5, 0.2559], ["Mg", "1a", 0, 0, 0], ["Ga", "1b", 0.5, 0.5, 0], ["Ga", "2g", 0, 0.5, 0.6318], ["Al", "1c", 0.5, 0.5, 0.5], ["Al", "1d", 0, 0, 0.5], ["Al", "2g", 0, 0.5, 0.8567]], "relaxed_in": "r²SCAN", "starting_structure": "a calculated one from the Alexandria database"}, "values": {"sites": {"La": {"Vzz_1e21_V_per_m2": 5.4, "asymmetry": 0.79, "isotope": "139La", "quadrupole_coupling_size_MHz": 26.9, "highest_NQR_line_MHz": 5.38}, "Mg": {"Vzz_1e21_V_per_m2": -1.71, "asymmetry": 0.0, "isotope": "25Mg", "quadrupole_coupling_size_MHz": 8.21, "highest_NQR_line_MHz": 2.46}, "Ga1": {"Vzz_1e21_V_per_m2": -1.17, "asymmetry": 0.0, "isotope": "69Ga", "quadrupole_coupling_size_MHz": 4.84, "highest_NQR_line_MHz": 2.42}, "Ga2": {"Vzz_1e21_V_per_m2": 1.38, "asymmetry": 0.07, "isotope": "69Ga", "quadrupole_coupling_size_MHz": 5.69, "highest_NQR_line_MHz": 2.85}, "Al1": {"Vzz_1e21_V_per_m2": -1.54, "asymmetry": 0.0, "Vzz_axis": "along c", "isotope": "27Al", "quadrupole_coupling_size_MHz": 5.46, "highest_NQR_line_MHz": 1.64}, "Al2": {"Vzz_1e21_V_per_m2": -1.6, "asymmetry": 0.0, "Vzz_axis": "along c", "isotope": "27Al", "quadrupole_coupling_size_MHz": 5.69, "highest_NQR_line_MHz": 1.71}, "Al3": {"Vzz_1e21_V_per_m2": -1.28, "asymmetry": 0.23, "Vzz_axis": "at right angles to c", "isotope": "27Al", "quadrupole_coupling_size_MHz": 4.55, "highest_NQR_line_MHz": 1.35}}}, "ground_state": {"method": "r²SCAN", "program": "dft", "energy_above_hull_meV_per_atom": 47, "magnetic_order": "none"}, "notes_on_the_results": {"notes": ["By Löwdin's projections, Al1's p orbital along the axis of Vzz holds 0.74 electrons, and the two across it 0.63 each on average; Al2's p orbital along the axis of Vzz holds 0.74 electrons, and the two across it 0.63 each on average; Al3's p orbital along the axis of Vzz holds 0.97 electrons, and the two across it 0.74 each on average. These counts move charge from anions to cations, so they compare only between sites with like neighbours, and to about 0.03 electron. In our tests such counts followed large changes of a gradient, but not always those of about 10%.", "At La, Mg, Ga1 and Ga2, a coarser mesh of k-points may change the gradient by up to a quarter, or by 0.04 × 10²¹ V/m² where it is small."]}, "run_times": {"this_property": ["r²SCAN single point with electric field gradients, 2 runs (10 atoms): 14 s (968 k-points) and 19 s (1,960 k-points) on 16 vCPUs (AMD EPYC).", "r²SCAN single point (10 atoms, 384 k-points): 25 s on 4 vCPUs (AMD EPYC).", "Together these used 10 vCPU-minutes."]}}